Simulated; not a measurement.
{"formula": "Mn2ZrAl", "space_group": "Fm-3m", "property": "optical response and colour of a metal", "method": {"name": "r²SCAN", "program": "dft", "known_error": "In our tests on 21 metals, its reflectance near 633 nm missed the measured one by 4 percentage points in the median, but by 19 to 28 in copper, TiN and AuAl₂, and in an earlier test by 38 in VN."}, "notes": ["The spectrum is that of independent particles, without local fields or spin–orbit coupling. The free electrons' damping isn't calculated, but taken as 0.1 eV. The transitions between bands are smeared by 0.1 eV, and their lifetimes, which would smooth peaks and dips, are left out.", "A reflectance is a flat surface's at normal incidence, and the colour is that of its mirror reflection in daylight. They and ε are means over polarisations. The film is free-standing and has that mean ε, and the sunlight is AM1.5G. The sphere is far smaller than the wavelength, and a value for a range is a mean over photon energy. The dip is the lowest clear local minimum from 390 to 750 nm, and its place is only rough.", "These are the figures of the magnetic order that is given, and can change much with that order. The plasma energy and colour can be far off if the moments are false.", "The lowest plasmon is taken as the first energy at which ε₁ rises through zero with an ε₂ under 2, or under 5 if that zero is sharp. The strongest peak of energy loss can lie far higher. Over 8 eV ε₁ often grazes zero, so the plasmon can be many eV wide, and another zero could have counted. Its energy hasn't been tested against measurement.", "The remaining notes are on the crystal's structure and ground state.", "r²SCAN can give a metal moments that are too large, or that the real one lacks, and can choose the wrong order.", "r²SCAN's large moments on Mn made several metals' volumes over 5% too large in our tests."], "values": {"unscreened_plasma_energy_of_free_electrons_eV": 4.9, "lowest_plasmon_eV": 15.56, "interband_onset_eV": null, "reflectance_percent": {"450 nm": 40, "550 nm": 45, "633 nm": 58, "650 nm": 60}, "permittivity_at_633_nm": {"ε1": -6.2, "ε2": 12}, "dip_in_reflectance": {"wavelength_nm": 480, "reflectance_percent": 38}, "interband_ε2": {"0.5 eV": 54, "0.75 eV": 72, "1 eV": 34, "1.25 eV": 20, "1.5 eV": 18, "2 eV": 11, "3 eV": 11, "5 eV": 8.4}, "plasmonic_quality_−ε1/ε2_at_633_nm": 0.51, "colour_CIELAB": {"L*": 74, "a*": 8, "b*": 8, "C*": 11}, "sunlight_absorbed_by_an_opaque_piece_percent": 40, "daylight_through_a_10_nm_film_percent": 39, "absorption_of_a_small_sphere_in_water_um2_per_um3": {"400 to 700 nm": 20, "700 to 1350 nm": 5.7}, "mean_interband_ε2_from_800_to_2500_nm": 39}, "structure": {"cell": {"a": 6.365}, "sites": [["Mn", "8c", 0.25, 0.25, 0.25], ["Zr", "4a", 0, 0, 0], ["Al", "4b", 0.5, 0.5, 0.5]], "relaxed_in": "r²SCAN", "starting_structure": "a calculated one from the Open Quantum Materials Database"}, "ground_state": {"method": "r²SCAN", "program": "dft", "energy_above_hull_meV_per_atom": 114, "magnetic_order": "ferrimagnetic"}, "notes_on_the_results": {"notes": ["The mean ε₁ first rises through zero at 2.38 eV, but with an ε₂ of 9.5 that is too damped to count as a plasmon. The lowest zero that is sharp, or has little loss, is the plasmon at 15.56 eV.", "Up to 8 eV, the mean ε₂ of the transitions between bands has local peaks of 73 at 0.8 eV and 14 at 3.6 eV. It is already over 1 at 0.3 eV, the lowest energy that is looked at, so no onset is given. A clear window, in which it stays under 1 just above the plasmon, is looked for only where the plasmon lies under 5 eV.", "Between 0.5 and 5 eV, a small sphere of it in water absorbs with its most prominent peak at 2.36 eV, where its cross-section for each volume is 24 μm² per μm³ and ε is −0.27 + 9.6i. By 5 eV that cross-section has risen further, to 58. The sphere's plasmon needs ε₁ near −3.5 and a small ε₂."]}, "run_times": {"this_property": ["r²SCAN single point with independent-particle optics (4 atoms, 15×15×15 k-mesh, 63 bands, k·p interpolation between the k-points, spin-polarised): 52 s on 4 vCPUs (Intel Xeon)."]}}